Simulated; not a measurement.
{"formula": "KNa2PuI6", "space_group": "R3", "property": "band gap", "method": {"name": "HSE06, without phonons or spin–orbit coupling", "program": "dft", "known_error": "We have no test on such magnets, and in our tests on four magnetic dioxides of actinides HSE06 missed the measured gap by 0.3 eV on average."}, "notes": ["The least direct gap is taken within one spin.", "Spin–orbit coupling, which is left out, splits a partly filled f shell, and may change this gap markedly.", "Coordinates of k are in the reciprocal axes of the conventional cell.", "The remaining notes are on the crystal's structure and ground state.", "A partly filled 5f shell has several states in r²SCAN, and a calculation can end in one that is up to 0.1 eV per atom above the lowest, with another gap and another ranking of the magnetic orders.", "r²SCAN puts the filled 5f levels of plutonium too high and the empty ones too low, so the real gap may be much wider than r²SCAN's, as it was by 1.5 to 2 eV in our tests of three dioxides.", "r²SCAN+rVV10 can choose the wrong magnetic order, or give one to a crystal that really has none."], "caution": "The crystal's structure or ground state is in some doubt; see the notes after the results.", "values": {"band_gap_eV": 2.88, "gap_type": "indirect", "valence_top_at": "Γ", "conduction_bottom_at": "zone-boundary point k = (0, 0.5, 1)", "least_direct_gap_eV": 2.93, "least_direct_gap_at": "Γ", "band_gap_with_spin_orbit_eV": null}, "structure": {"cell": {"a": 8.014, "c": 22.183}, "sites": [["K", "3a", 0, 0, 0], ["Na", "3a", 0, 0, 0.1873], ["Na", "3a", 0, 0, 0.6992], ["Pu", "3a", 0, 0, 0.5131], ["I", "9b", 0.0087, 0.3356, 0.1047], ["I", "9b", 0.0543, 0.7085, 0.2676]], "relaxed_in": "r²SCAN+rVV10", "starting_structure": "a calculated one from the Alexandria database"}, "ground_state": {"method": "r²SCAN+rVV10", "program": "dft", "energy_above_hull_meV_per_atom": 36, "band_gap_eV": 1.05, "band_gap_with_spin_orbit_eV": 0.91, "magnetic_order": "ferromagnetic", "kind_of_order_is_decided_in_this_method": false}, "notes_on_the_results": {"notes": ["Both edges belong to the majority spin.", "HSE06 with spin–orbit coupling isn't set up here for magnets. The change that the coupling makes in r²SCAN+rVV10 would leave a gap of 2.74 eV, but what it does to this partly filled shell there needn't hold in HSE06.", "The remaining notes are on the crystal's structure and ground state.", "The ground state's moments on plutonium are the spins alone, without the orbital moments that spin–orbit coupling brings. The real moments on plutonium, and their order, may be quite different, or they may vanish.", "The magnetic order is undecided, since the lowest states are too close to rank with confidence.", "A distortion to a lower symmetry shifts atoms by up to 0.03 Å, which is averaged out in the structure that is given."]}, "run_times": {"this_property": ["HSE06 single point with band energies, 2 runs (10 atoms, 3×3×3 k-mesh, bands at 8 k-points, spin-polarised): 17 to 28 min each on 16 vCPUs (Intel Xeon).", "PBEsol+U single point, 2 runs (10 atoms, 8 k-points, spin-polarised): 16 s to 2.3 min each on 4 vCPUs (Intel Xeon).", "PBEsol+U search for the lowest filling of the orbitals (10 atoms, 8 k-points, spin-polarised, light settings): 2.7 min on 4 vCPUs (Intel Xeon).", "Together these used 13 vCPU-hours."]}}